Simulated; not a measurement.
{"material": "Fm-3m Ag(111) on P6/mmm YCo₅(0001)", "family": "joints between two conductors", "design": {"substrate": "YCo5", "film": "Ag", "fit": 1}, "method": "One abrupt interface between two stoichiometric slabs in vacuum, at 0 K, with the film strained to the substrate. Indices are on the axes of each space group's standard setting. Each crystal was relaxed beforehand in r²SCAN+rVV10 in VASP. The learned potential PET-MAD ranked its faces and endings, and with D3 chose the arrangement, and but for magnetic metals and some other magnets set the film's thinning and inner displacements and each slab's far face, which DFT holds as they are. r²SCAN+rVV10 in our DFT code (PAW, 480 eV, dipole correction) relaxed up to 6 Å on each side of the interface, and the same atoms of each slab alone, for up to three pairs of endings. The values are those of the pair with the highest work of separation less the cost of its two cuts, which is the potential's less what the bare slabs gain in DFT.", "check_against_measurements": {"summary": "The works were compared with published values for 30 pairs. The 6 pairs of solid elements, whose values rest on estimated surface energies, were 0.27 J/m² off (root mean square), but the 24 of a metal on a carbide, nitride or boride, mostly measured as liquid drops and then raised by 28% (the median by which the solid metals' calculated surface energies exceed their liquids' measured surface tensions), were 1.3 J/m² too high on average, and their differences hardly beat predicting none (1.15 against 1.26 J/m²). The work functions of 41 faces, nearly all of elements, were 0.31 eV off, and 0.11 eV too low on average. Works between other compounds, and the distance, are unchecked. About a fifth of the library was added after this comparison: most of its magnets, ordered alloys and semimetals, every crystal of over 24 atoms, and those with Pr, Nd or a noble gas.", "properties": {"work of separation": {"bar": "missed, with an error in a change of 1.18 J/m², against a bar of 0.45 and 1.44 for predicting no change", "least_change_taken_as_resolved": "1.45 J/m²"}, "contact potential": {"bar": "missed, with an error in a change of 0.41 eV, against a bar of 0.30 and 0.82 for predicting no change", "least_change_taken_as_resolved": "0.45 eV"}}}, "warnings": ["r²SCAN often makes a magnetic metal's moments too large, as it may YCo₅'s.", "Nothing tests how far the two crystals would react in time, or whether this interface could be grown. Other faces, endings or oxygen contents can give very different values."], "substrate": {"formula": "YCo5", "space_group": "P6/mmm", "lattice_lengths_A": [4.921, 4.921, 3.888], "face": "(0001)", "cells_in_the_ending": 1, "outer_planes_before_relaxing": "Co₃, YCo₂ at 1.9 Å", "on_the_relaxed_bare_face": "each element's outermost atom lies at a depth of 0.0 Å for Co and 1.9 Å for Y", "bare_work_function_eV": 4.51}, "film": {"formula": "Ag", "space_group": "Fm-3m", "lattice_lengths_A": [4.083, 4.083, 4.083], "face": "(111)", "cells_in_the_ending": 1, "outer_planes_before_relaxing": "Ag, Ag at 2.4 Å", "note": "The lattice lengths are the unstrained crystal's, and the bare levels the strained film's.", "bare_work_function_eV": 4.54}, "fit": "3 cells of Ag(111) on 1 of YCo₅(0001), with [11-2] along [11-20], in 21.0 Å² and 33 atoms; the film is strained by −1.6% and −1.6% in the plane and +1.4% along its normal", "values": {"work_of_separation_J_per_m2": 3.22, "shortest_distance_across_A": 2.68, "contact_potential_eV": 0.03}, "standard_errors": {}, "definitions": {"work_of_separation_J_per_m2": "The energy to part the interface into two relaxed slabs, with the film still strained.", "shortest_distance_across_A": "The shortest distance between an atom of the substrate and one of the film.", "contact_potential_eV": "The film's work function less the substrate's, on the bare faces that join."}, "search": ["the learned potential PET-MAD, with D3's dispersion, relaxed 32 placings of 2 pairs of endings, and has a work of separation of 3.50 J/m² for this one", "YCo₅ ends, before relaxing and in one cell of its face, in Co₃, YCo₂ at 1.9 Å", "the potential has no spin, and was given Ni in place of Co", "in the search, magnetic YCo₅ kept its bulk's structure throughout"], "other_endings": ["in the same DFT with YCo₅ ending in YCo₂, Co₃ at 1.9 Å, which ranks 0.43 J/m² behind: contact potential +0.64 eV and work of separation 2.78 J/m², with a bare work function of 3.90 eV for YCo₅ and Ag–Co nearest across (its joined cell's furthest atom, of Y, moved 0.22 Å)"], "bonding": "shortest distance across 2.68 Å (Ag–Co, the film's atom first); contacts within 1.17 times their covalent radii and 0.7 Å of both atoms' shortest: Ag–Co 57.2 per nm² at 2.68–2.85 Å, Ag–Y 4.8 per nm² at 3.34 Å", "magnetism": ["bulk YCo₅ is ferromagnetic, with 0.5 µB on Y (opposed) and 1.7 to 1.8 µB on Co and 7.8 µB for each formula unit, which came lowest from 10 collinear starts in VASP's r²SCAN before it was relaxed, by 117 meV for each magnetic atom; longer and non-collinear orders weren't tried, and the real crystal's may differ", "in our DFT code's spheres, which differ from VASP's, its magnetic atoms nearest the interface have 1.9 µB on Co, against 1.9 to 2.0 µB on Co at the bare face; inside the slab they have 1.8 µB on Co", "with spins started as in the bulk, the joined cell has 24.3 µB, and its parts 24.6"], "moments_of_the_structures_atoms_bohr_magnetons": [-0.25, 1.92, 1.92, 1.87, 1.86, 1.87, -0.24, 1.83, 1.83, 1.85, 1.84, 1.85, -0.23, 1.84, 1.84, 1.9, 1.89, 1.9, -0.0, -0.0, -0.0, -0.0, -0.01, -0.0, -0.0, -0.0, -0.0, -0.01, -0.0, -0.0, -0.0, -0.0, -0.01], "structure": {"cell_A": [[4.921, 0.0, 0.0], [-2.461, 4.262, 0.0], [0.0, 0.0, 34.56]], "symbols": "Y Co Co Co Co Co Y Co Co Co Co Co Y Co Co Co Co Co Ag Ag Ag Ag Ag Ag Ag Ag Ag Ag Ag Ag Ag Ag Ag", "substrate_atoms": 18, "positions_from_the_learned_potential_A": [[0.0, 0.0, 6.59], [-0.0, 2.84, 6.59], [2.46, 1.42, 6.59], [3.69, 2.13, 8.53], [-0.0, 4.26, 8.53], [1.23, 2.13, 8.53], [0.0, 0.0, 10.48], [-0.0, 2.84, 10.48], [2.46, 1.42, 10.48], [3.69, 2.13, 12.42], [-0.0, 4.26, 12.42], [1.23, 2.13, 12.42], [0.0, 0.0, 14.37], [-0.0, 2.84, 14.37], [2.46, 1.42, 14.37], [3.69, 2.13, 16.31], [-0.0, 4.26, 16.31], [1.23, 2.13, 16.31], [1.65, 2.85, 27.97], [0.01, 0.0, 25.58], [3.29, 0.01, 23.2], [1.66, 2.87, 20.81], [-0.0, 0.0, 17.71], [1.65, 0.0, 27.97], [2.47, 1.42, 25.58], [0.83, 1.43, 23.2], [1.63, 0.01, 20.82], [2.46, 1.42, 18.54], [-0.81, 1.43, 27.97], [0.01, 2.84, 25.58], [-1.63, 2.85, 23.2], [-0.8, 1.41, 20.82], [0.0, 2.85, 18.54]], "relaxed_positions_A": [[0.0, 0.0, 6.59], [0.0, 2.84, 6.59], [2.46, 1.42, 6.59], [3.69, 2.13, 8.53], [0.0, 4.26, 8.53], [1.23, 2.13, 8.53], [0.0, 0.0, 10.48], [0.0, 2.84, 10.48], [2.46, 1.42, 10.48], [3.69, 2.13, 12.41], [-0.0, 4.26, 12.42], [1.23, 2.13, 12.41], [-0.0, -0.0, 14.38], [-0.01, 2.82, 14.36], [2.46, 1.44, 14.36], [3.69, 2.13, 16.3], [0.0, 4.26, 16.28], [1.23, 2.13, 16.29], [1.66, 2.86, 28.01], [0.02, 0.02, 25.62], [3.3, 0.02, 23.24], [1.66, 2.86, 20.85], [-0.0, -0.0, 17.72], [1.66, 0.02, 28.01], [2.48, 1.44, 25.62], [0.84, 1.44, 23.24], [1.63, 0.01, 20.86], [2.46, 1.42, 18.58], [-0.8, 1.44, 28.01], [0.02, 2.86, 25.62], [-1.62, 2.86, 23.24], [-0.8, 1.41, 20.86], [-0.0, 2.84, 18.58]], "largest_force_eV_per_A": 0.052}, "run_times": ["structure search with the learned potential PET-MAD and D3 (33 atoms): 103 s on 16 vCPUs (AMD EPYC).", "r²SCAN+rVV10 relaxation of a slab in our DFT code, 5 runs (15 to 33 atoms): 25 to 485 s each on 16 vCPUs (AMD EPYC).", "r²SCAN+rVV10 single point of a slab in our DFT code, 5 runs (15 to 33 atoms): 14 to 363 s each on 16 vCPUs (AMD EPYC, Intel Xeon)."]}